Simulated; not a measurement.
{"material": "amorphous Al₅₀La₅₀ oxynitride with 49% N", "family": "amorphous high-κ oxides", "design": {"base": "Al", "second": "La", "second_percent": 50, "third": null, "third_percent": 0, "fourth": null, "fourth_percent": 0, "nitrogen": 49}, "nominal_atomic_percent": {"Al": 22.68, "La": 22.68, "N": 26.78, "O": 27.87}, "method": "One cell of this glass, which learned potentials quenched from the melt and DFT then relaxed. One cell's values scatter about the glass's. Springs kept the hot anions from pairing. So fast a quench leaves more disorder than a real glass has, and the composition may really crystallise or unmix. VASP then calculated the cells in r²SCAN+rVV10 at one k-point, without spin. A cell counts as relaxed if no force is over 0.15 eV/Å. A learned potential proposes how the ions follow a strain or a field, and directions in which it slides are pinned. That can leave one cell's modulus a fifth too high. The moduli are Voigt's averages, an upper bound. Neighbours are counted within 1.32 times the cation's usual distance to its three nearest anions, and their means are over the cations. The mean bond length averages each kind of bond's median. The formation energy is from the elements' crystals and molecules, whose runs had their own cutoff and k-meshes, with no correction. The electrons' responses are plain r²SCAN's. The spectrum is of independent electrons on a finer mesh, with the empty bands raised by HSE06's shift. Tauc's line is fitted where α is 30,000 to 200,000 per cm, and no gap is given where it ends well below the cells' lowest transitions. The index is at 633 nm, from ε∞ in a finite field, with that spectrum's dispersion.", "check_against_measurements": {"summary": "Against measurements on dense films and bulk glasses of oxides and oxynitrides, this method's mean error, and its root-mean-square error in a change, were: density 1% low and 5% (45 cases); Young's modulus 18% low and 21% (29 cases); index 1% high and 3% (34 cases); dielectric constant κ 3% low and 37% (76 cases); Tauc gap 13% low and 23% (31 cases, and 1 with no value). Over amorphous materials of all sorts, they were 1% high and 2% for 50 bond lengths, and 1% high and 13% for 53 coordination numbers. No formation energy or thermal conductivity was compared.", "properties": {"density": {"bar": "met", "least_change_taken_as_resolved": "12%"}, "Young's modulus": {"bar": "missed, with an error in a change of 21% (23% among films), against a bar of 11% and 64% for predicting no change", "least_change_taken_as_resolved": "26%"}, "refractive index": {"bar": "missed, with an error in a change of 4.1% among films, against a bar of 3.5% and 19% for predicting no change", "least_change_taken_as_resolved": "7%"}, "dielectric constant κ": {"bar": "missed, with an error in a change of 37% (45% among films), against a bar of 15% and 90% for predicting no change", "least_change_taken_as_resolved": "57%"}, "Tauc gap": {"bar": "missed, with an error in a change of 23%, against a bar of 9% and 39% for predicting no change", "least_change_taken_as_resolved": "26%"}, "mean bond length": {"bar": "missed, with an error in a change of 2.7% among films, against a bar of 2% and 22% for predicting no change", "least_change_taken_as_resolved": "4%"}, "mean coordination number": {"bar": "missed, with an error in a change of 13% (15% among films), against a bar of 10% and 69% for predicting no change", "least_change_taken_as_resolved": "17%"}}}, "known_limit": "In the comparison with measurements, five of nine films with much La or Zr had a calculated κ of 1.6 to 1.8 times the measured one, though two of LaLuO₃ had a third too little. So a rise in κ that comes from adding either may not be real.", "atoms_in_the_cell": {"Al": 22, "La": 22, "N": 26, "O": 27}, "density_g_per_cm3": 5.021, "youngs_modulus_gpa": 87.227, "mean_coordination": 5.068, "mean_bond_length_angstrom": 2.273, "formation_energy_ev_per_atom": -2.417, "static_dielectric_constant": 19.433, "refractive_index": 2.196, "tauc_gap_ev": 3.526, "bulk_modulus_gpa": 95.691, "shear_modulus_gpa": 32.352, "electronic_dielectric_constant": 4.575, "hse06_gap_between_levels_at_gamma_ev": 3.043, "failures": [], "structure_from_the_learned_potential": {"cubic_cell_side_angstrom": 11.396, "positions_angstrom": {"Al": [[7.496, 9.457, 8.508], [8.251, 11.0, 3.482], [1.753, 2.961, 7.277], [9.703, 10.026, 6.687], [1.63, 10.246, 10.937], [1.643, 1.379, 1.392], [8.533, 9.11, 1.876], [11.087, 5.288, 10.704], [1.564, 2.916, 10.735], [6.352, 3.665, 8.287], [6.822, 0.731, 9.217], [7.039, 9.595, 5.251], [1.812, 7.145, 3.842], [10.148, 3.332, 0.514], [4.186, 5.884, 2.186], [1.62, 9.241, 5.289], [0.689, 9.369, 1.879], [8.021, 3.975, 10.154], [3.681, 2.458, 2.406], [4.748, 10.246, 10.381], [4.66, 7.592, 4.975], [9.247, 2.315, 3.131]], "La": [[7.826, 6.444, 7.177], [10.083, 8.434, 10.527], [8.362, 5.664, 1.895], [3.832, 1.4, 8.93], [6.259, 7.319, 10.606], [10.716, 4.394, 5.542], [7.769, 1.782, 6.245], [2.478, 6.927, 10.815], [1.018, 4.372, 2.323], [4.447, 0.502, 5.239], [3.935, 5.171, 7.135], [5.668, 8.926, 2.403], [0.726, 6.935, 7.532], [0.546, 0.93, 4.494], [6.551, 1.304, 1.172], [10.125, 7.787, 4.474], [10.228, 2.241, 8.524], [4.879, 3.925, 11.261], [6.35, 4.696, 4.415], [4.059, 8.883, 7.445], [0.893, 11.103, 7.844], [10.182, 0.14, 0.606]], "N": [[9.829, 3.984, 10.192], [0.997, 8.818, 3.584], [5.212, 9.414, 4.993], [7.471, 2.464, 9.187], [9.991, 0.348, 7.047], [4.514, 6.052, 0.38], [2.992, 10.404, 9.648], [11.339, 9.149, 6.375], [5.543, 0.517, 10.542], [8.05, 9.191, 6.745], [6.256, 3.827, 6.489], [2.735, 7.628, 5.427], [0.028, 6.799, 9.772], [5.487, 6.812, 6.465], [7.752, 10.868, 1.698], [2.047, 2.053, 3.121], [10.484, 5.091, 1.142], [10.278, 9.259, 1.457], [3.044, 2.368, 0.505], [1.469, 2.278, 8.995], [8.188, 9.149, 3.776], [1.174, 11.051, 1.212], [5.183, 6.814, 3.378], [0.227, 2.258, 0.505], [7.656, 7.75, 1.021], [2.43, 10.775, 5.956]], "O": [[7.799, 2.82, 3.925], [8.456, 5.838, 4.246], [1.426, 4.694, 10.949], [5.76, 9.298, 9.07], [4.421, 4.093, 2.521], [3.321, 2.376, 6.725], [7.063, 5.144, 9.135], [1.486, 4.712, 7.025], [4.673, 3.744, 8.947], [0.033, 10.423, 10.038], [4.841, 9.036, 0.248], [4.918, 1.29, 2.895], [10.084, 6.472, 6.513], [7.203, 4.176, 0.344], [3.089, 7.038, 8.519], [9.691, 0.629, 3.508], [8.132, 7.927, 9.18], [1.403, 8.643, 0.368], [7.135, 0.008, 4.803], [5.872, 0.67, 7.599], [9.241, 3.509, 6.974], [8.091, 10.877, 9.342], [0.458, 2.292, 6.311], [2.484, 6.332, 2.408], [0.451, 6.003, 4.114], [10.727, 3.094, 3.597], [8.974, 2.303, 1.375]]}}, "structure_relaxed_by_dft": {"cubic_cell_side_angstrom": 11.371, "positions_angstrom": {"Al": [[7.506, 9.418, 8.517], [8.191, 10.979, 3.461], [1.726, 2.977, 7.266], [9.664, 10.062, 6.662], [1.603, 10.214, 10.918], [1.629, 1.365, 1.413], [8.499, 9.08, 1.886], [11.096, 5.262, 10.638], [1.562, 2.887, 10.72], [6.319, 3.637, 8.264], [6.805, 0.697, 9.193], [7.01, 9.564, 5.251], [1.832, 7.132, 3.844], [10.114, 3.34, 0.492], [4.186, 5.854, 2.178], [1.646, 9.236, 5.305], [0.687, 9.356, 1.893], [8.021, 3.983, 10.104], [3.669, 2.432, 2.401], [4.711, 10.174, 10.346], [4.657, 7.57, 4.956], [9.204, 2.321, 3.085]], "La": [[7.882, 6.411, 7.16], [10.082, 8.344, 10.565], [8.349, 5.665, 1.937], [3.828, 1.389, 8.896], [6.267, 7.241, 10.588], [10.607, 4.428, 5.496], [7.729, 1.782, 6.207], [2.508, 6.917, 10.799], [1.021, 4.367, 2.294], [4.43, 0.524, 5.225], [3.95, 5.174, 7.105], [5.601, 8.94, 2.395], [0.786, 6.933, 7.496], [0.472, 0.965, 4.502], [6.514, 1.259, 1.12], [10.125, 7.834, 4.453], [10.192, 2.231, 8.467], [4.898, 3.884, 11.244], [6.348, 4.744, 4.455], [4.09, 8.907, 7.407], [0.939, 11.105, 7.854], [10.14, 0.138, 0.601]], "N": [[9.833, 3.963, 10.131], [1.065, 8.825, 3.59], [5.183, 9.385, 5.006], [7.415, 2.447, 9.209], [9.871, 0.438, 6.902], [4.512, 5.985, 0.372], [2.953, 10.352, 9.613], [11.314, 9.227, 6.327], [5.512, 0.464, 10.506], [8.035, 9.181, 6.744], [6.174, 3.74, 6.465], [2.744, 7.59, 5.443], [0.086, 6.78, 9.723], [5.54, 6.724, 6.36], [7.706, 10.819, 1.674], [2.043, 2.019, 3.143], [10.452, 5.11, 1.095], [10.252, 9.238, 1.52], [3.029, 2.346, 0.524], [1.458, 2.258, 8.974], [8.132, 9.127, 3.764], [1.166, 11.022, 1.211], [5.17, 6.82, 3.349], [0.22, 2.262, 0.53], [7.666, 7.715, 1.004], [2.503, 10.688, 6.084]], "O": [[7.8, 2.854, 3.933], [8.508, 5.813, 4.342], [1.44, 4.66, 10.935], [5.772, 9.249, 9.072], [4.396, 4.073, 2.546], [3.269, 2.334, 6.702], [7.044, 5.124, 9.074], [1.496, 4.722, 7.005], [4.646, 3.729, 8.939], [0.006, 10.398, 10.023], [4.774, 8.959, 0.235], [4.909, 1.265, 2.874], [10.12, 6.522, 6.505], [7.237, 4.293, 0.317], [3.174, 7.017, 8.525], [9.632, 0.631, 3.452], [8.155, 7.894, 9.18], [1.371, 8.618, 0.38], [7.075, 0.001, 4.775], [5.856, 0.608, 7.584], [9.159, 3.607, 7.002], [8.096, 10.85, 9.347], [0.41, 2.343, 6.309], [2.488, 6.309, 2.407], [0.452, 6.014, 4.1], [10.688, 3.093, 3.552], [8.919, 2.314, 1.333]]}}, "run_times": ["melt and quench on the learned potential PET-MAD-S 1.6 (with VASP's single points, to correct its pressure), 6 runs (97 atoms): 6,825 to 7,564 s each on 4 vCPUs (AMD EPYC).", "r²SCAN+rVV10 relaxation in VASP, 6 runs (97 atoms): 660 to 1,174 s each on 16 vCPUs (AMD EPYC).", "r²SCAN response to a field in VASP, 4 runs (97 atoms): 1,922 to 3,266 s each on 16 vCPUs (AMD EPYC).", "r²SCAN+rVV10 force constants in VASP, 4 runs (97 atoms): 885 to 1,158 s each on 16 vCPUs (AMD EPYC).", "r²SCAN+rVV10 elastic constants in VASP, 6 runs (97 atoms): 1,541 to 1,869 s each on 16 vCPUs (AMD EPYC).", "HSE06 levels in VASP, 4 runs (97 atoms): 228 to 655 s each on 16 vCPUs (AMD EPYC).", "r²SCAN optical spectrum in VASP, 4 runs (97 atoms): 795 to 1,279 s each on 16 vCPUs (AMD EPYC)."]}